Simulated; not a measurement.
{"formula": "NaAlGe", "space_group": "P4/nmm", "property": "Seebeck coefficient against doping and temperature", "of": {"carriers": "holes"}, "method": {"name": "Boltzmann equation at a constant relaxation time, on HSE06's bands with spin–orbit coupling, as our own script fitted them to its levels and r²SCAN's", "program": "The DFT code and BoltzTraP2 26.3.1", "known_error": "In our tests on five undoped semimetals at 300 K, it had the wrong sign in two, and missed the measured coefficients by 8 to 79 μV/K, while it gave another, Fe₂VAl, a false gap of about 1 eV. In later tests with the DFT code on ScAs and WSi₂, whose bands overlap by over 1 eV, it had the right signs, and missed their small coefficients by up to 7 μV/K. Our only test on a doped crystal whose bands overlap by over 0.1 eV in r²SCAN was Cu₃SbSe₄, which is really a semiconductor, and there it missed measured coefficients by up to 370 μV/K."}, "notes": ["BoltzTraP2 interpolated the bands from 585 k-points that symmetry leaves distinct, and misses further points near the edges by about 4 meV.", "Each mass is that of one parabolic band with as many holes and the same conductivity or Seebeck coefficient. Those are of the holes alone, and count the undoped crystal's own among them.", "While one sign of carrier conducts, the coefficient depends on how the relaxation time changes with energy, and not on its length. The second set of values has scattering in proportion to the density of states, which in doped crystals missed measurements by more, nearly always falling short, and sometimes had the wrong sign. Among undoped semimetals it had the measured sign in CoSi, NbP, NbAs, TaAs and ScAs, but on r²SCAN's bands not in Fe₂VAl.", "Doping only moves the Fermi level in the static crystal's bands, which is crude at 10²¹ per cm³. Phonon drag and polarons are left out, and whether the crystal can be so doped or so heated isn't calculated."], "caution": "Some of these results are doubtful; see the notes after them.", "structure": {"origin_choice": 2, "cell": {"a": 4.144, "c": 7.357}, "sites": [["Na", "2c", 0.25, 0.25, 0.3614], ["Al", "2a", 0.75, 0.25, 0], ["Ge", "2c", 0.25, 0.25, 0.7863]], "relaxed_in": "r²SCAN", "starting_structure": "a measured one from the Crystallography Open Database"}, "values": {"net_doping_per_cm3": [1e+18, 1e+19, 1e+20, 1e+21], "seebeck_coefficient_microvolt_per_K": {"300 K": [31, 32, 41, 33], "600 K": [50, 51, 60, 58], "900 K": [53, 54, 63, 72]}, "seebeck_coefficient_with_scattering_by_density_of_states_microvolt_per_K": {"300 K": [-46, -45, -27, 37], "600 K": [-60, -59, -49, 47], "900 K": [-48, -47, -43, 37]}, "seebeck_coefficient_by_axis_microvolt_per_K": {"a": {"300 K": [30, 31, 41, 34], "600 K": [49, 50, 60, 59], "900 K": [52, 54, 63, 72]}, "c": {"300 K": [64, 63, 50, -8], "600 K": [93, 92, 78, -5], "900 K": [82, 82, 77, 10]}}, "conductivity_over_relaxation_time_1e18_per_ohm_m_s": {"300 K": [38, 39, 42, 98], "600 K": [44, 44, 47, 97], "900 K": [49, 49, 53, 96]}, "conductivity_over_relaxation_time_by_axis_1e18_per_ohm_m_s": {"a": {"300 K": [56, 57, 62, 150], "600 K": [64, 65, 70, 140], "900 K": [73, 73, 78, 140]}, "c": {"300 K": [2.2, 2.2, 2.6, 3.4], "600 K": [1.8, 1.8, 2.1, 3.1], "900 K": [1.6, 1.6, 1.8, 2.7]}}, "undoped_seebeck_coefficient_microvolt_per_K": {"300 K": 31, "600 K": 49, "900 K": 53}, "undoped_seebeck_coefficient_with_scattering_by_density_of_states_microvolt_per_K": {"300 K": -47, "600 K": -60, "900 K": -48}, "undoped_seebeck_coefficient_by_axis_microvolt_per_K": {"a": {"300 K": 30, "600 K": 49, "900 K": 52}, "c": {"300 K": 64, "600 K": 94, "900 K": 83}}, "undoped_conductivity_over_relaxation_time_1e18_per_ohm_m_s": {"300 K": 38, "600 K": 44, "900 K": 49}, "undoped_conductivity_over_relaxation_time_by_axis_1e18_per_ohm_m_s": {"a": {"300 K": 56, "600 K": 64, "900 K": 73}, "c": {"300 K": 2.2, "600 K": 1.8, "900 K": 1.6}}, "undoped_carriers_of_each_sign_per_cm3": {"300 K": 1.4e+20, "600 K": 1.8e+20, "900 K": 2.3e+20}, "fermi_level_below_the_valence_band_top_eV": {"300 K": [0.05, 0.06, 0.07, 0.2], "600 K": [0.03, 0.04, 0.06, 0.2], "900 K": [0.01, 0.01, 0.03, 0.2]}, "conductivity_mass_in_electron_masses": {"300 K": [0.23, 0.23, 0.23, 0.29], "600 K": [0.25, 0.25, 0.26, 0.31], "900 K": [0.28, 0.28, 0.29, 0.33]}, "seebeck_mass_in_electron_masses": {"300 K": [1.7, 1.7, 1.7, 1.2], "600 K": [1.5, 1.5, 1.5, 1.2], "900 K": [1.4, 1.4, 1.4, 1.1]}, "highest_power_factor_over_relaxation_time_1e10_W_per_m_K2_s": {"300 K": 18, "600 K": 36, "900 K": 50}, "doping_at_that_power_factor_per_cm3": {"300 K": 5e+20, "600 K": 7e+20, "900 K": 9e+20}, "seebeck_coefficient_at_that_power_factor_microvolt_per_K": {"300 K": 52, "600 K": 68, "900 K": 75}, "overlap_of_these_bands_eV": 0.15}, "ground_state": {"method": "r²SCAN", "program": "dft", "energy_above_hull_meV_per_atom": 0, "magnetic_order": "none"}, "notes_on_the_results": {"notes": ["The bands are r²SCAN's, corrected by a fit to HSE06's own levels at 50 k-points. Near the edges the fit misses a point that is left out of it by about 6 meV, on average.", "The bands have an overlap of 0.15 eV, against an overlap of 0.14 eV in r²SCAN with spin–orbit coupling. A narrow gap or an overlap can change much with the method, and these results with it.", "Within 0.3 eV of their top, the valence bands have maxima at a point near k = (0.08, 0, 0.02) (4 valleys) and at Γ (one valley, 0.09 eV lower). Here k is in the reciprocal axes of the conventional cell. Valleys with a barrier of under 15 meV between them count as one.", "If the real crystal has a gap, even HSE06 may leave it too narrow or closed, since the structure was relaxed without one, which can move the bonds that set it.", "The undoped crystal's own electrons and holes change the coefficient by 10 μV/K or more up to 10²⁰ per cm³ at 300 K, up to 10²¹ at 600 K and up to 10²¹ at 900 K, and the second set's often at heavier doping and lower temperature too. Those values hang on the overlap, and on giving electrons and holes the same relaxation time.", "The undoped values hang on the overlap, and the coefficient above all on the assumption that electrons and holes have the same relaxation time. At 300, 600 and 900 K the two sets disagree even in its sign, so the bands alone don't settle it.", "The values without an axis are for grains of all orientations side by side. It can conduct under 5% as well along c as it does at best, so the coefficient there is of little use, and a few carriers of the other sign can set it.", "The highest power factor is sought among the dopings of 10¹⁷ to 10²¹ per cm³ that give the coefficient the carriers' own sign, and leave the Fermi level within 0.5 eV of the overlap. At 300, 600 and 900 K its coefficient is under 100 μV/K in size, so the carriers' own conduction of heat would leave a poor thermoelectric.", "The remaining notes are on the crystal's structure and ground state.", "The ground state's bands, in r²SCAN, touch or overlap only slightly, and that functional can close a real gap."]}, "run_times": {"this_property": ["r²SCAN+SOC single point with band energies, 8 runs (6 atoms, 392 k-points): from 6 s (bands at 4 k-points) to 23 s (bands at 43 k-points) on 16 vCPUs (Intel Xeon), summing to 2.1 min.", "Gaussian-process model of a hybrid's correction to the bands, 3 runs: 1 to 2 s each on 4 vCPUs (AMD EPYC), summing to 4 s.", "HSE06+SOC single point with band energies, 2 runs (6 atoms, 75 k-points, light settings): 66 s (bands at 21 k-points) and 75 s (bands at 17 k-points) on 16 vCPUs (Intel Xeon).", "BoltzTraP2, band interpolation and Boltzmann transport (6 atoms, 5 bands, 585 irreducible k-points): 16 s on 4 vCPUs (AMD EPYC).", "BoltzTraP2, band interpolation and search for valleys (6 atoms, 5 bands, 585 irreducible k-points): 16 s on 4 vCPUs (AMD EPYC).", "Together these used 74 vCPU-minutes."]}}